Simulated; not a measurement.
{"formula": "VNiPt6", "space_group": "P4/mmm", "property": "plasma frequency and Fermi velocity", "method": {"name": "r²SCAN", "program": "The DFT code and BoltzTraP2 26.3.1", "known_error": "In our tests on 28 metals, its plasma frequencies missed the measured ones by 13% in the median and were mostly too high, most of all in the magnets Fe and FeSn, at 1.7 and 2.6 times the measured."}, "notes": ["BoltzTraP2 interpolated the bands from 224 irreducible k-points. The sums over the Fermi surface are at 300 K, without spin–orbit coupling. The plasma frequency is Drude's, unscreened. All electrons are taken to have one mean free path λ, which isn't calculated. Correlations that make electrons heavier are left out.", "These are the figures of the magnetic order that is given, and can change much with that order.", "The remaining notes are on the crystal's structure and ground state.", "r²SCAN can give a metal moments that are too large, or that the real one lacks, and can choose the wrong order."], "values": {"plasma_frequency_eV": 4.04, "rms_fermi_velocity_1e5_m_per_s": 3.01, "resistivity_times_mean_free_path_1e-16_ohm_m2": 9.95, "lowest_plasma_frequency_eV": 3.36, "highest_plasma_frequency_eV": 4.35, "resistivity_times_mean_free_path_along_best_axis_1e-16_ohm_m2": 8.58, "resistivity_times_mean_free_path_along_worst_axis_1e-16_ohm_m2": 14.6}, "structure": {"cell": {"a": 3.875, "c": 7.725}, "sites": [["V", "1a", 0, 0, 0], ["Ni", "1b", 0, 0, 0.5], ["Pt", "1c", 0.5, 0.5, 0], ["Pt", "1d", 0.5, 0.5, 0.5], ["Pt", "4i", 0, 0.5, 0.248]], "relaxed_in": "r²SCAN", "starting_structure": "a calculated one from the Alexandria database"}, "ground_state": {"method": "r²SCAN", "program": "dft", "energy_above_hull_meV_per_atom": 0, "magnetic_order": "antiferromagnetic"}, "notes_on_the_results": {"notes": ["The plasma frequency is 4.35 eV in the ab plane and 3.36 along c, with a root mean square of 4.04. On their own k-mesh, these sums have 1.00 states per eV and atom at the Fermi level.", "The resistivity times λ is 8.58 × 10⁻¹⁶ Ω m² in the ab plane and 14.6 along c, with a harmonic mean of 9.95."]}, "run_times": {"this_property": ["r²SCAN single point with band energies, 5 runs (16 atoms, 392 k-points, spin-polarised): from 33 s (bands at 42 k-points) to 85 s (bands at 320 k-points) on 16 vCPUs (AMD EPYC), summing to 4.7 min.", "BoltzTraP2, band interpolation and Boltzmann transport, 3 runs (16 atoms, 30 bands): from 5 s (42 irreducible k-points) to 7 s (224 irreducible k-points) on 4 vCPUs (AMD EPYC), summing to 17 s.", "Together these used 77 vCPU-minutes."]}}